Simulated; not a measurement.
{"formula": "Co5NiAl6", "space_group": "Cmmm", "property": "electric field gradients and quadrupole couplings", "method": {"name": "r²SCAN", "program": "our DFT code", "known_error": "In our tests on 74 crystals, none a known magnet or with a U, 83 quadrupole couplings lay typically 10% from the measured ones, but small ones can be far off, and in four salts with nearly degenerate d orbitals Fe's Mössbauer splittings were mostly 1.6 to 3 times too large."}, "notes": ["The gradients are for atoms at rest. Vzz is the tensor's principal value of largest size. A coupling is the size of eQVzz/h, for the isotope's tabulated quadrupole moment Q (Stone, IAEA, INDC(NDS)-0833, 2021). A site's number counts its element's sites in the structure's order.", "The gradient at Ni is less sure than the known error says. In our repeats of gradients over 0.3 × 10²¹ V/m² that passed our other checks, our DFT code's and VASP's sizes differed by over a quarter at 17 of 48 sites of Ni and 12 of 44 of Ir, against 4% of all others.", "The gradients are those of the magnetic state, whose order, uneven filling of the orbitals or slight distortion can give a site a gradient or an asymmetry that the structure's symmetry forbids. Where it makes a site's atoms differ, the largest is given. An NQR line leaves out the hyperfine field of that order, which would split it.", "The remaining notes are on the crystal's structure and ground state.", "r²SCAN puts the magnetic metals Cr, Fe and Co too low in energy beside many of their compounds, so one that has been made can seem unstable, most of all where that element is among its competing phases.", "r²SCAN can give a metal moments that are too large, or that the real one lacks, and can choose the wrong order."], "caution": "Some of these results are doubtful; see the notes after them.", "values": {"sites": {"Co1": {"Vzz_1e21_V_per_m2": 0.38, "asymmetry": 0.04, "isotope": "59Co", "quadrupole_coupling_size_MHz": 3.81, "highest_NQR_line_MHz": 0.817}, "Co2": {"Vzz_1e21_V_per_m2": -0.5, "asymmetry": 0.01, "isotope": "59Co", "quadrupole_coupling_size_MHz": 5.05, "highest_NQR_line_MHz": 1.08}, "Co3": {"Vzz_1e21_V_per_m2": -1.48, "asymmetry": 0.08, "isotope": "59Co", "quadrupole_coupling_size_MHz": 15.0, "highest_NQR_line_MHz": 3.21}, "Ni": {"Vzz_1e21_V_per_m2": -1.42, "asymmetry": 0.03, "isotope": "61Ni", "quadrupole_coupling_size_MHz": 5.54, "highest_NQR_line_MHz": 2.77}, "Al1": {"Vzz_1e21_V_per_m2": -0.35, "asymmetry": 0.51, "Vzz_axis": "along b", "isotope": "27Al", "quadrupole_coupling_size_MHz": 1.25, "highest_NQR_line_MHz": 0.36}, "Al2": {"Vzz_1e21_V_per_m2": -0.21, "asymmetry": 0.38, "Vzz_axis": "along a", "isotope": "27Al", "quadrupole_coupling_size_MHz": 0.759, "highest_NQR_line_MHz": 0.222}}}, "structure": {"cell": {"a": 4.046, "b": 12.139, "c": 5.62}, "sites": [["Co", "2a", 0, 0, 0], ["Co", "4i", 0, 0.3339, 0], ["Co", "4j", 0, 0.3351, 0.5], ["Ni", "2d", 0, 0, 0.5], ["Al", "4l", 0, 0.5, 0.2459], ["Al", "8n", 0, 0.1681, 0.2477]], "relaxed_in": "r²SCAN", "starting_structure": "a calculated one from the Alexandria database"}, "ground_state": {"method": "r²SCAN", "program": "our DFT code", "energy_above_hull_meV_per_atom": 1, "magnetic_order": "ferrimagnetic"}, "notes_on_the_results": {"notes": ["By Löwdin's projections, Al1's p orbital along the axis of Vzz holds 0.82 electrons, and the two across it 0.81 each on average; Al2's p orbital along the axis of Vzz holds 0.81 electrons, and the two across it 0.81 each on average. These counts move charge from anions to cations, so they compare only between sites with like neighbours, and to about 0.03 electron. In our tests an imbalance of under 0.2 electron followed the gradient poorly.", "At Co1, Co2, Co3 and Ni, a coarser mesh of k-points may change the gradient by up to a quarter, or by 0.04 × 10²¹ V/m² where it is small."]}, "run_times": {"this_property": ["Our DFT code, r²SCAN single point with electric field gradients, 2 runs (12 atoms, spin-polarised): 36 s (576 k-points) and 73 s (1,344 k-points) on 16 vCPUs (AMD EPYC).", "Our DFT code, r²SCAN single point (12 atoms, 576 k-points, spin-polarised): 50 s on 16 vCPUs (AMD EPYC).", "Together these used 42 vCPU-minutes."]}}